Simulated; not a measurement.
{"formula": "Sc2Se3", "space_group": "P-31c", "property": "electronic permittivity and Born charges", "method": {"name": "HSE06 perturbation theory, with the ions held, on the structure from r²SCAN", "program": "dft", "known_error": "In our tests of HSE06 on 19 crystals without moments, the electronic permittivity was typically 2% from the measured one, and at worst 35% too low."}, "notes": ["The indices and the reflectance, at normal incidence, hold well below the gap and above the vibrations, and the polarisability is by Clausius and Mossotti's relation. A single permittivity is a mean over directions, and the single index and the reflectance follow from the mean electronic permittivity. The principal indices are listed lowest first, and the birefringence is their spread.", "Tensors have x along a and y in the plane of a and b, and a Born tensor is that of the atom at its site's listed position, with a row for each direction of the field. An element's sites are numbered in the structure's order.", "The structure's stability wasn't tested in HSE06.", "The remaining notes are on the crystal's structure and ground state.", "The gap in r²SCAN is typically 20 to 30% too narrow, by our tests."], "caution": "Some of these results are doubtful; see the notes after them.", "values": {"electronic_permittivity": 7.46, "refractive_index": 2.73, "principal_refractive_indices": [2.662, 2.764, 2.764], "birefringence": 0.102, "reflectance_below_the_gap": 0.215, "electronic_polarisability_Å3_per_formula_unit": 20.1, "electronic_permittivity_tensor": [[7.64, 0, 0], [0, 7.64, 0], [0, 0, 7.09]], "born_charges_e": [{"site": "Sc1", "mean": 3.9, "tensor": [[4.61, 0.64, 0], [-0.64, 4.61, 0], [0, 0, 2.47]]}, {"site": "Sc2", "mean": 4.64, "tensor": [[3.57, 0, 0], [0, 3.57, 0], [0, 0, 6.8]]}, {"site": "Sc3", "mean": 3.38, "tensor": [[3.95, 0.35, 0], [-0.35, 3.95, 0], [0, 0, 2.23]]}, {"site": "Se", "mean": -2.55, "tensor": [[-2.58, -0.31, -0.43], [-0.31, -2.78, -0.87], [-0.45, -0.89, -2.29]]}]}, "structure": {"cell": {"a": 6.687, "c": 12.734}, "sites": [["Sc", "2b", 0, 0, 0], ["Sc", "2c", "1/3", "2/3", 0.25], ["Sc", "4f", "1/3", "2/3", 0.5166], ["Se", "12i", 0.0179, 0.342, 0.1204]], "relaxed_in": "r²SCAN", "starting_structure": "a calculated one from the Open Quantum Materials Database"}, "ground_state": {"method": "r²SCAN", "program": "dft", "energy_above_hull_meV_per_atom": 19, "magnetic_order": "none"}, "notes_on_the_results": {"notes": ["Where the gap without exact exchange is narrow or closed, as it is here, HSE06's electronic permittivity can be far off.", "The remaining notes are on the crystal's structure and ground state.", "The crystal lies 19 meV per atom above another structure of this formula, one from the Materials Project in space group Fddd."]}, "run_times": {"this_property": ["HSE06 single point (20 atoms, 32 k-points): 25 s on 16 vCPUs (AMD EPYC).", "HSE06 DFPT permittivity and Born charges with their ground state (20 atoms, 32 k-points, further k-points of its own for the field's response): 3.7 min on 32 vCPUs (Intel Xeon).", "Together these used 2.1 vCPU-hours."]}}